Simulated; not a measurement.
{"formula": "BaGe2O5", "space_group": "Cmce", "property": "doping limits", "method": {"name": "r²SCAN supercells of the charged native defects, at one k-point, corrected for their size, and set against HSE06's band edges", "program": "VASP 6.6.1, with our DFT code for the band edges and the permittivity, and pydefect 0.10.1 for the correction", "known_error": "Where two crystals' limits differed by 0.75 eV or more, the one with the lower value had reached the higher measured carrier density in 26 of 26 p-type pairs, mostly against three oxides, and 36 of 47 n-type ones, and in wide gaps the limits can be too hopeful by 0.7 eV or more."}, "notes": ["The limits are from vacancies of Ba, Ge and O; the vacancy of a whole GeO₄ ion; interstitial Ba, Ge and O; the antisites O on Ba, O on Ge, Ba on O, Ge on O and Ge on Ba. Of the sites of O, only three were calculated. Net charges are in brackets, with any spin. With its electrons paired, each is taken at its usual charges, or, if it has none, at growing charges of both signs, up to one that is too great for it, and beyond 4 only as far as its ions' full charges lead. Unpaired electrons are tried where one of those states has a level for them. A listed state needn't be the defect's stable one anywhere in the gap, and at a high charge may include carriers that the host traps beside it. No molecular ion was calculated as an interstitial. The supercell has 96 atoms, and its images lie 9.7 Å apart. There, at one mean-value k-point, away from Γ, VASP relaxed 110 defect structures with PBEsol, and then, with r²SCAN, each defect's best at each charge that it held. A relaxation stops, often at its first step in the second functional, once it is predicted to gain under 4 meV more in the first or 8 meV in the second, and that gain is counted. One that runs out of steps may have up to 50 meV left. The size correction (after Kumagai and Oba) uses a static permittivity of 11.1 to 14.9 by axis.", "A limit is the Fermi level at which the first of these native defects costs nothing, and says nothing of whether a dopant dissolves or is shallow.", "The remaining notes are on the crystal's structure and ground state.", "The measured crystal that matches it was made under high pressure, and may be only metastable at normal pressure.", "The gap in r²SCAN is typically 20 to 30% too narrow, by our tests."], "caution": "Some of these results are doubtful; see the notes after them.", "values": {"host_band_gap_eV": 3.91, "p_type_limit_above_valence_band_eV": 1.26, "n_type_limit_below_conduction_band_eV": 0.03, "growth_for_these_limits": "the best for each doping"}, "structure": {"cell": {"a": 5.546, "b": 9.874, "c": 14.359}, "sites": [["Ba", "8f", 0, 0.1629, 0.0806], ["Ge", "8f", 0, -0.0041, 0.359], ["Ge", "8f", 0, 0.1721, 0.8176], ["O", "8e", 0.25, 0.2536, 0.25], ["O", "8f", 0, -0.0055, 0.2386], ["O", "8f", 0, 0.1676, 0.3989], ["O", "16g", 0.2437, 0.0903, 0.9063]], "relaxed_in": "r²SCAN", "starting_structure": "a measured one from the Crystallography Open Database"}, "ground_state": {"method": "r²SCAN", "program": "our DFT code", "energy_above_hull_meV_per_atom": 29, "magnetic_order": "none"}, "notes_on_the_results": {"notes": ["Aligned by the mean electrostatic potential, HSE06's valence-band top lies 0.86 eV below r²SCAN's, and its conduction-band bottom 0.31 eV above r²SCAN's, whose gap is 2.74 eV with the supercell's settings. The chemical potentials are bounded by the crystal's competing phases, calculated in our DFT code with r²SCAN at 0 K, and by O₂ at 1000 K and 1 bar, with free energies from CODATA and the NIST-JANAF tables. Any lower form of its own formula is ignored. These energies put the crystal 29 meV per atom above its competing phases of other formulas, which is within the functional's error, so it is taken as level with them, which narrows the chemical potentials' range or fixes them.", "p-type limit: 1.26 eV, counted from the valence-band top into the gap. With the Fermi level there, the O vacancy (2+) costs nothing. This is with chemical potentials, counted from the elements at 0 K, of −5.79 eV for Ba, −3.42 eV for Ge and −1.10 eV for O, in equilibrium with O₂ gas at 1000 K and 1 bar, solid BaGe₄O₉ from the Materials Project and solid BaGeO₃ from OQMD.", "In that growth, with the Fermi level at the valence-band top, the formation energies, in the order in which the donors would pin it, are −2.52 eV for the O vacancy (2+), −3.78 eV for the GeO₄ vacancy (4+), −2.02 eV for Ba on O (4+), −1.48 eV for the GeO₄ vacancy (3+, spin 1/2), −1.62 eV for Ge on O (4+), −1.57 eV for interstitial Ge (4+), 1.15 eV for Ba on O (3+, spin 1/2), 1.17 eV for Ge on O (3+, spin 1/2), 0.62 eV for the O vacancy (+, spin 1/2), 1.90 eV for interstitial Ge (3+, spin 1/2), 2.87 eV for Ge on O (2+), 4.40 eV for interstitial Ba (3+, spin 1/2), 3.11 eV for Ba on O (2+), 4.23 eV for interstitial Ge (2+), 5.03 eV for interstitial Ba (2+), 6.17 eV for Ge on O (+, spin 1/2), 6.44 eV for Ba on O (+, spin 1/2) and 8.15 eV for interstitial Ba (+, spin 1/2). Around the O vacancy (2+), its 2 nearest Ge (at first 1.84 Å away) move about 0.35 Å outwards.", "n-type limit: 0.03 eV, counted from the conduction-band bottom into the gap. With the Fermi level there, the Ba vacancy (2−) costs nothing. The mean of this limit and that from DD-RSH-CAM's edge is too near zero to tell whether n-type doping is hindered. This is with chemical potentials, counted from the elements at 0 K, of −4.08 eV for Ba, 0.00 eV for Ge and −2.81 eV for O, in equilibrium with elemental Ge, solid BaGe₄O₉ from the Materials Project and solid BaGeO₃ from OQMD. The limit depends on how stable solid BaGeO₃ really is, for which only a predicted structure was used.", "In that growth, with the Fermi level at the conduction-band bottom, the formation energies, in the order in which the acceptors would pin it, are −0.06 eV for the Ba vacancy (2−), 2.44 eV for O on Ba (4−), 2.83 eV for the Ge vacancy (4−), 1.64 eV for interstitial O (2−), 3.59 eV for the Ge vacancy (3−, spin 1/2), 3.72 eV for O on Ba (3−, spin 1/2), 9.49 eV for O on Ge (6−), 7.27 eV for O on Ge (4−), 3.74 eV for Ge on O (2−), 9.45 eV for O on Ge (5−, spin 1/2), 8.19 eV for Ba on O (4−), 6.90 eV for O on Ge (3−, spin 1/2), 4.62 eV for O on Ba (2−), 7.91 eV for Ba on O (3−, spin 1/2), 3.47 eV for interstitial O (−, spin 1/2), 3.47 eV for the Ba vacancy (−, spin 1/2), 7.50 eV for Ba on O (2−), 7.66 eV for O on Ge (2−), 4.21 eV for Ge on O (−, spin 1/2), 6.31 eV for O on Ba (−, spin 1/2) and 9.29 eV for O on Ge (−, spin 1/2). Where a defect costs more at a greater charge, by these energies it never takes that charge with the Fermi level in the gap. Around the Ba vacancy (2−), its 12 nearest O (at first 2.79 to 3.10 Å away) move about 0.05 Å outwards, and its 3 nearest Ge (at first 3.34 to 3.40 Å away) move about 0.1 Å inwards.", "HSE06 often falls short in a gap this wide. DD-RSH-CAM, a hybrid whose exact exchange follows the crystal's screening in r²SCAN, puts the band edges 5.5 eV apart, by our DFT code and without spin–orbit coupling. In oxides that is often 0.5 eV or more too wide. With its edges in place of HSE06's, the same defects would give a p-type limit of 2.39 eV and an n-type limit of 0.51 eV. In our tests on four oxides and nitrides, published n-type limits lay within about 0.2 eV of DD-RSH-CAM's, and three p-type ones between the two hybrids'.", "O on Ba (2+), O on Ba (+), O on Ge (2+), O on Ge (+), Ge on O (6+), Ge on O (5+), Ge on Ba (2+) and Ge on Ba (+) are left out, since each doesn't hold that charge here, and takes electrons from the valence band or from distant atoms. Ba on O (−), Ge on O (4−) and Ge on O (3−) are left out, since each doesn't hold that charge here, and gives electrons to the conduction band or to distant atoms. Whether a defect holds a charge was tested only in PBEsol or r²SCAN, so a state that is left out might be held with the Fermi level between r²SCAN's band edge and HSE06's. The n-type limit lies beyond r²SCAN's own band edge, so such a state could pin the Fermi level sooner. One of the runs for each of O on Ge (2+) and Ge on O (6+) gave no usable energy, so a cheaper form may have been missed. A hole or an electron in a wide orbital that is made of a band's own states is taken to move with that band's edge from r²SCAN to HSE06. The formation energies above include that change, which is 0.86 eV for the Ba vacancy (−, spin 1/2)."]}, "run_times": {"this_property": ["Our DFT code, r²SCAN single point (32 atoms, 32 k-points): 18 s on 4 vCPUs (AMD EPYC).", "Our DFT code, HSE06 single point (32 atoms, 32 k-points): 2.7 min on 16 vCPUs (AMD EPYC).", "Our DFT code, r²SCAN single point with band energies (32 atoms, 54 k-points, bands at 4 k-points): 33 s on 4 vCPUs (AMD EPYC).", "Our DFT code, r²SCAN DFPT Γ-point phonons, permittivity and Born charges with their ground state (32 atoms, 50 k-points, further k-points of its own for the field's response): 3.4 min on 16 vCPUs (AMD EPYC).", "pydefect, finite-size charge corrections, 147 runs: 2 to 4 s each on 4 vCPUs (AMD EPYC), summing to 5.8 min.", "Our DFT code, r²SCAN DFPT permittivity and Born charges with their ground state (32 atoms, 50 k-points, further k-points of its own for the field's response): 62 s on 16 vCPUs (AMD EPYC).", "Our DFT code, RPA@r²SCAN dielectric matrix at one q-point with its ground state (32 atoms, 3 k-points, 1,640 empty bands, 150 eV screening cutoff): 60 s on 16 vCPUs (AMD EPYC).", "Our DFT code, DD-RSH-CAM single point (32 atoms, 32 k-points): 3.3 min on 16 vCPUs (AMD EPYC).", "Its runs, timed or not, include those on the perfect crystal, and any on an element, but not those behind its hull of competing phases."]}}